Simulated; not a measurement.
{"formula": "Pd3ZnB", "space_group": "Cmmm", "property": "plasma frequency and Fermi velocity", "method": {"name": "r²SCAN", "program": "The DFT code and BoltzTraP2 26.3.1", "known_error": "In our tests on 28 metals, its plasma frequencies missed the measured ones by 13% in the median and were mostly too high, most of all in the magnets Fe and FeSn, at 1.7 and 2.6 times the measured."}, "notes": ["BoltzTraP2 interpolated the bands from 240 irreducible k-points. The sums over the Fermi surface are at 300 K, without spin–orbit coupling. The plasma frequency is Drude's, unscreened. All electrons are taken to have one mean free path λ, which isn't calculated. Correlations that make electrons heavier are left out."], "structure": {"cell": {"a": 7.926, "b": 11.051, "c": 3.119}, "sites": [["Pd", "4i", 0, 0.315, 0], ["Pd", "8q", 0.2054, 0.1261, 0.5], ["Zn", "2a", 0, 0, 0], ["Zn", "2c", 0.5, 0, 0.5], ["B", "4e", 0.25, 0.25, 0]], "relaxed_in": "r²SCAN", "starting_structure": "a calculated one from the Alexandria database"}, "values": {"plasma_frequency_eV": 4.57, "rms_fermi_velocity_1e5_m_per_s": 6.01, "resistivity_times_mean_free_path_1e-16_ohm_m2": 16.1, "lowest_plasma_frequency_eV": 4.16, "highest_plasma_frequency_eV": 4.95, "resistivity_times_mean_free_path_along_best_axis_1e-16_ohm_m2": 12.6, "resistivity_times_mean_free_path_along_worst_axis_1e-16_ohm_m2": 19.8}, "ground_state": {"method": "r²SCAN", "program": "dft", "energy_above_hull_meV_per_atom": 63, "magnetic_order": "none"}, "notes_on_the_results": {"notes": ["The plasma frequency is 4.95 eV along c, 4.57 along a and 4.16 along b, with a root mean square of 4.57. On their own k-mesh, these sums have 0.30 states per eV and atom at the Fermi level.", "The resistivity times λ is 12.6 × 10⁻¹⁶ Ω m² along c, 17.7 along a and 19.8 along b, with a harmonic mean of 16.1."]}, "run_times": {"this_property": ["r²SCAN single point with band energies (10 atoms, 336 k-points, bands at 96 k-points): 32 s on 4 vCPUs (Intel Xeon).", "r²SCAN single point with band energies, 2 runs (10 atoms, 336 k-points): 8 s (bands at 320 k-points) and 9 s (bands at 240 k-points) on 16 vCPUs (AMD EPYC).", "BoltzTraP2, band interpolation and Boltzmann transport, 2 runs (10 atoms, 4 bands): 8 s (96 irreducible k-points) and 8 s (240 irreducible k-points) on 4 vCPUs (AMD EPYC).", "Together these used 7.7 vCPU-minutes."]}}